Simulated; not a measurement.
{"formula": "Sr4Tc3O10", "space_group": "I4/mmm", "property": "magnetic ground state among collinear orders", "method": {"name": "r²SCAN", "program": "dft", "known_error": "On insulators without a U in our tests, it told rightly whether a magnet has a net moment or is an antiferromagnet in 124 of 135, missed measured ordered moments by 0.4 μB on average, and gave an order to 9 of 22 that really have none. Its competing phases and elements may have used any of our builds. Put on one zero, their energies agreed within 0.13 meV per atom in nine of ten, but about one magnetic run in fifty ended in another state."}, "notes": ["The moments are spins alone, and a site's is that within a sphere whose radius is about 0.4 of its atom's shortest bond. That holds only a third to three quarters of a 4d or 5d ion's spin.", "A label such as Tc1 counts that element's sites, in the structure's order."], "caution": "Some of these results are doubtful; see the notes after them.", "structure": {"cell": {"a": 3.951, "c": 28.477}, "sites": [["Sr", "4e", 0, 0, 0.2969], ["Sr", "4e", 0, 0, 0.4311], ["Tc", "2a", 0, 0, 0], ["Tc", "4e", 0, 0, 0.1407], ["O", "4c", 0, 0.5, 0], ["O", "4e", 0, 0, 0.0698], ["O", "4e", 0, 0, 0.2113], ["O", "8g", 0, 0.5, 0.1399]], "relaxed_in": "r²SCAN", "starting_structure": "a calculated one from the Alexandria database"}, "values": {"magnetic_order": "antiferromagnetic", "kind_of_order_is_decided_in_this_method": true, "net_moment_μB_per_formula_unit": 0.0, "site_moments_μB": {"Tc1": [1.46, -1.46], "Tc2": [1.48, -1.48], "O3": [0.06, -0.06]}, "list_of_orders": [{"order": "the ground state's order (spins opposed in all of the Tc1–Tc1 pairs at 3.98 Å, all of the Tc2–Tc2 pairs at 3.98 Å, all of the Tc1–Tc2 pairs at 4.03 Å and half of the Tc2–Tc2 pairs at 6.75 Å)", "energy_meV_per_magnetic_atom": -374}, {"order": "spins opposed in all of the Tc1–Tc1 pairs at 3.98 Å, all of the Tc2–Tc2 pairs at 3.98 Å, none of the Tc1–Tc2 pairs at 4.03 Å and half of the Tc2–Tc2 pairs at 6.75 Å", "energy_meV_per_magnetic_atom": -304}, {"order": "spins opposed in half of the Tc1–Tc1 pairs at 3.98 Å, half of the Tc2–Tc2 pairs at 3.98 Å, all of the Tc1–Tc2 pairs at 4.03 Å and half of the Tc2–Tc2 pairs at 6.75 Å", "energy_meV_per_magnetic_atom": -249}, {"order": "parallel spins", "energy_meV_per_magnetic_atom": 0}]}, "ground_state": {"method": "r²SCAN", "program": "dft", "energy_above_hull_meV_per_atom": 2}, "notes_on_the_results": {"notes": ["By their coarse meshes of k-points, the list's energies can be several meV off.", "Spins are opposed in all of the Tc1–Tc1 pairs at 3.95 Å and in all of the Tc2–Tc2 pairs at 3.95 Å. The pairs that O bridges at over 140° are Tc–O–Tc at 3.95 Å (179 to 180°) and 4.01 Å (180°), all opposed.", "This is the lowest state found from ten collinear starts. The list's distances and energies, per Tc, are from rougher runs with fewer k-points, on the structure relaxed from parallel spins. With the two compared states relaxed and with the full k-points, this state lies 396 meV per Tc below parallel spins. The list leaves out further states, from −157 up. In the list, the state at 0 is a metal.", "Without a U, the gap in r²SCAN of a compound with moments on an open d shell can be several times too narrow."]}}